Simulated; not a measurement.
{"formula": "LiGdCr2O8", "space_group": "I-4m2", "property": "band gap", "method": {"name": "HSE06, without phonons or spin–orbit coupling", "program": "dft", "known_error": "We have no test on chromates, and in our tests on 35 oxides of other early transition metals with wide gaps, HSE06 lay 1.0 eV above the measured edge of absorption on average."}, "notes": ["The chromate ion also absorbs light below this gap, by an excitation within the ion, so the gap is no edge of absorption.", "HSE06 with spin–orbit coupling isn't set up here for magnets.", "The remaining notes are on the crystal's structure and ground state.", "r²SCAN can choose the wrong magnetic order, or give one to a crystal that really has none."], "caution": "The crystal's structure or ground state is in some doubt; see the notes after the results.", "structure": {"cell": {"a": 7.102, "c": 6.196}, "sites": [["Li", "2a", 0, 0, 0], ["Gd", "2c", 0, 0.5, 0.25], ["Cr", "2b", 0, 0, 0.5], ["Cr", "2d", 0, 0.5, 0.75], ["O", "8i", 0.1844, 0, 0.6577], ["O", "8i", 0.3182, 0, 0.0859]], "relaxed_in": "r²SCAN", "starting_structure": "a calculated one, made by putting other elements into a structure from the Materials Project or the Crystallography Open Database and relaxing it with the learned potential PET-OMat"}, "values": {"band_gap_eV": 3.46, "gap_type": "direct", "valence_top_at": "Γ", "conduction_bottom_at": "Γ", "least_direct_gap_eV": 3.46, "band_gap_with_spin_orbit_eV": null}, "ground_state": {"method": "r²SCAN", "program": "dft", "energy_above_hull_meV_per_atom": 3, "band_gap_eV": 2.4, "magnetic_order": "ferromagnetic", "kind_of_order_is_decided_in_this_method": false}, "notes_on_the_results": {"notes": ["Both edges belong to the majority spin.", "The remaining notes are on the crystal's structure and ground state.", "The magnetic order is undecided, since the lowest states are too close to rank with confidence."]}, "run_times": {"this_property": ["HSE06 single point with band energies (12 atoms, 45 k-points, bands at 4 k-points, spin-polarised): 43 s on 16 vCPUs (Intel Xeon)."]}}